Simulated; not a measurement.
{"formula": "In2S3", "space_group": "I4_1/amd", "property": "point defect", "of": {"defect": "N on S's site", "site": ["S", "16h", 0, 0.0066, 0.7493]}, "method": {"name": "r²SCAN supercell at one k-point, searched from several starting structures in PBEsol, corrected for its size, and set against HSE06's band edges", "program": "VASP 6.6.1, with our DFT code for the band edges and the permittivity, and pydefect 0.10.1 for the correction", "known_error": "Twenty-four acceptors' levels were 0.26 eV from measured ones on average, and mostly too deep; formation energies were 0.5 eV off for Schottky and Frenkel pairs, nearly all in halides, and a like calculation of neutral oxygen vacancies was 0.8 eV off."}, "notes": ["N₂ is taken as no richer than at 1000 K and 1 bar, and all else is at 0 K.", "The remaining notes are on the crystal's structure and ground state.", "The gap in r²SCAN is typically 20 to 30% too narrow, by our tests."], "caution": "Some of these results are doubtful; see the notes after them.", "values": {"host_band_gap_eV": 1.87, "stable_charges": null, "transition_levels": [{"charges": "+3/+2", "above_valence_band_eV": 0.71, "below_conduction_band_eV": 1.16}, {"charges": "+2/+1", "above_valence_band_eV": null, "below_conduction_band_eV": null}, {"charges": "+1/-1", "above_valence_band_eV": null, "below_conduction_band_eV": null}], "formation_energy_with_fermi_level_at_valence_band_top_eV": {"+3": 0.56, "+2": 1.27, "+1": null, "-1": 3.67}, "formation_energy_with_fermi_level_in_mid_gap_eV": null, "growth_for_these_energies": {"favours_the_defect": "most", "chemical_potentials_from_elements_at_0_K_eV": {"N": -1.03, "S": -1.03}, "in_equilibrium_with": ["N₂ gas at 1000 K and 1 bar", "solid InS from the Materials Project"]}, "unpaired_electrons": {"+3": 0, "+2": 1, "+1": 0, "-1": 0}}, "structure": {"origin_choice": 2, "cell": {"a": 7.678, "c": 32.653}, "sites": [["In", "8c", 0, 0, 0], ["In", "8e", 0, 0.25, 0.2045], ["In", "16h", 0, 0.018, 0.6679], ["S", "16h", 0, 0.0066, 0.7493], ["S", "16h", 0, 0.0118, 0.0778], ["S", "16h", 0, 0.0217, 0.4129]], "relaxed_in": "r²SCAN", "starting_structure": "a measured one from the Crystallography Open Database"}, "ground_state": {"method": "r²SCAN", "program": "our DFT code", "energy_above_hull_meV_per_atom": 0, "magnetic_order": "none"}, "notes_on_the_results": {"notes": ["Charges from +3 to −1 were calculated, in a supercell of 80 atoms whose images lie 10.9 Å apart. There, at one mean-value k-point, away from Γ, VASP relaxed 22 defect structures with PBEsol, and then, with r²SCAN, the best at each charge that the defect held. A relaxation stops, often at its first step in the second functional, once it is predicted to gain under 4 meV more in the first or 8 meV in the second, and that gain is counted. One that runs out of steps may have up to 50 meV left. The size correction (after Kumagai and Oba) uses a static permittivity of 12.2 to 12.8 by axis. Of three sites it is on the one that is lowest at a charge of −1, by 0.12 and 1.01 eV in PBEsol. Its other charges were started only there, and on another site its levels may differ.", "Aligned by the mean electrostatic potential, HSE06's valence-band top lies 0.39 eV below r²SCAN's, and its conduction-band bottom 0.07 eV above r²SCAN's, whose gap is 1.40 eV with the supercell's settings. Unless it is said below, a deep level stays put while those edges move, so its depth changes by that edge's shift.", "At a charge of −1, it has 4 In at 2.12 to 2.26 Å, where S had 4 In at 2.48 to 2.68 Å. At a charge of +2, with one unpaired electron and 57% of the atoms' spin on one N, it has 1 S at 1.65 Å and 2 In at 2.16 to 2.19 Å, where S had 4 In at 2.48 to 2.68 Å (of which 2 In are now 4.07 to 7.02 Å away), and lies 2.6 Å off the site, and one In atom has moved 2.3 Å away from the defect's site. At a charge of +3, it has 1 S at 1.61 Å and 2 In at 2.21 to 2.24 Å, where S had 4 In at 2.48 to 2.68 Å (of which 2 In are now 4.66 to 7.69 Å away), and lies 3.5 Å off the site, and one In atom has moved 2.4 Å away from the defect's site, and two S have formed a bond of 2.35 Å.", "At a charge of +1 it or the atoms near it can rearrange, but the best such structure that was found misses being stable by 0.67 eV where it comes nearest: it has 1 S at 1.85 Å and 3 In at 2.15 to 2.37 Å, where S had 4 In at 2.48 to 2.68 Å (of which 1 In is now 6.14 Å away), and lies 1.4 Å off the site, and one In atom has moved 2.3 Å away from the defect's site.", "The following capture's numbers are only for information, and aren't settled, since one of its two states is never stable. At a charge of 0 the defect can capture an electron from the conduction-band bottom, which frees 1.16 eV. The atoms then move, by 4.7 amu^½ Å in mass-weighted distance, and give 0.74 eV to phonons, so the emission peaks at 0.42 eV. Of that relaxation, 0.12 eV is the correction for the cell's size, mostly for the ions' polarisation beyond it. The motion and its forces are only those within the cell. By the forces that set off that motion, the phonons' mean energy is 26 meV, and so the Huang–Rhys factor is 28. That makes the band 0.33 eV wide at half its height in the cold, and 0.48 eV at 300 K. The two states' parabolas cross 0.06 eV up, which is the classical barrier to capture without light. Any error in HSE06's gap passes into these energies. This capture is at the level (0/−1), 0.71 eV above the valence-band top and 1.16 eV below the conduction-band bottom. That isn't among the levels above, since the state at a charge of 0 misses being stable by 0.09 eV where it comes nearest. In that state the hole traps itself. It is shared by two S, which close from 3.64 to 3.23 Å and hold 43% of its orbital each.", "The closed shell at a charge of +1 came out unstable beside a stable open one, from whose structure it wasn't started. So a lower form or spin of it may have been missed, and its energy and levels aren't settled. That charge may be the lowest in mid-gap, so the energy there isn't settled.", "These numbers aren't settled, and are only for information. The charges that came out stable are +3, +2 and −1. With the Fermi level at the valence-band top, the formation energy came out at 2.73 eV at a charge of +1. Counted from the valence-band top, the runs put the level (+2/−1) at 0.80 eV. In mid-gap the formation energy came out at 2.73 eV.", "With the Fermi level at the valence-band top, the formation energy is 2.96 eV at a charge of 0. By these runs that charge is never stable.", "At a charge of +2 and +3 it has moved so far that it is really an interstitial beside a vacancy. Only the nearest neighbours are listed, so longer bonds may be left out."]}, "run_times": {"this_property": ["Our DFT code, r²SCAN single point (40 atoms, 9 k-points): 25 s on 4 vCPUs (Intel Xeon Platinum 8259CL).", "Our DFT code, HSE06 single point with band energies (40 atoms, 9 k-points, bands at 1 k-point): 75 s on 32 vCPUs (AMD EPYC).", "Our DFT code, r²SCAN single point with band energies (40 atoms, 25 k-points, bands at 4 k-points): 55 s on 4 vCPUs (Intel Xeon Platinum 8259CL).", "Our DFT code, r²SCAN DFPT Γ-point phonons, permittivity and Born charges with their ground state (40 atoms, 25 k-points, further k-points of its own for the field's response): 10 s on one H100 GPU.", "pydefect, finite-size charge corrections, 32 runs: 2 to 3 s each on 4 vCPUs (AMD EPYC), summing to 93 s.", "Its runs, timed or not, include those on the perfect crystal, and any on an element, but not those behind its hull of competing phases."]}}